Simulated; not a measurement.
{"formula": "Ca2AuSn", "space_group": "P4/mmm", "property": "Mössbauer parameters", "of": {"nucleus": "119Sn"}, "method": {"name": "r²SCAN", "program": "dft", "known_error": "In our tests its isomer shifts missed 27 measured ones by 0.12 mm/s on average, and its splittings were typically a quarter off, and too large for tin(II)."}, "notes": ["The parameters are for atoms at rest. Velocities are for the γ ray of 23.87 keV. The splitting has the sign of eQVzz, for the excited level's tabulated quadrupole moment Q of −132 mb (Stone, IAEA, INDC(NDS)-0833, 2021).", "The isomer shift is against CaSnO₃ or SnO₂, from the density at the nucleus by a straight line that is fitted to the measured shifts of 27 sites. How well it ranks similar crystals hasn't been tested.", "Spin–orbit coupling is left out, which can move the gradients at and beside Au and Sn. In our tests it moved some heavy elements' by next to nothing, and Bi's in Bi₂Se₃ by over half."], "caution": "The crystal's structure or ground state is in some doubt; see the notes after the results.", "values": {"sites": {"Sn": {"isomer_shift_mm_per_s": 2.13, "quadrupole_splitting_mm_per_s": -1.35, "Vzz_1e21_V_per_m2": 16.3, "asymmetry": 0, "Vzz_axis": "along c (towards a neighbouring Sn)"}}}, "structure": {"cell": {"a": 5.388, "c": 3.571}, "sites": [["Ca", "2e", 0, 0.5, 0.5], ["Au", "1a", 0, 0, 0], ["Sn", "1c", 0.5, 0.5, 0]], "relaxed_in": "r²SCAN", "starting_structure": "a calculated one from the Alexandria database"}, "ground_state": {"method": "r²SCAN", "program": "dft", "energy_above_hull_meV_per_atom": 55, "magnetic_order": "none"}, "notes_on_the_results": {"notes": ["By Löwdin's projections, Sn's valence shell holds 1.47 s and 3.29 p electrons, of which the p orbital along the axis of Vzz holds 0.90 electrons, and the two across it 1.20 each on average. These counts move charge from anions to cations, so they compare only between sites with like neighbours, and to about 0.03 electron. In our tests such counts followed large changes of a gradient, but not always those of about 10%. In a few test crystals an s electron was worth about +3.6 mm/s of shift, and a p electron −0.4.", "The remaining notes are on the crystal's structure and ground state.", "Another structure of this formula, one from Alexandria in space group P4/mmm too but with its atoms arranged differently, lies 19 meV per atom below the crystal."]}, "run_times": {"this_property": ["r²SCAN single point with electric field gradients (4 atoms, 9,450 k-points): 12 s on 16 vCPUs (AMD EPYC).", "r²SCAN single point with electric field gradients (4 atoms, 3,872 k-points): 31 s on 4 vCPUs (Intel Xeon).", "r²SCAN single point (4 atoms, 1,944 k-points): 33 s on 4 vCPUs (Intel Xeon).", "Together these used 7.5 vCPU-minutes."]}}